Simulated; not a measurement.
{"formula": "AgGe13Si17P", "space_group": "Pm", "property": "electric field gradients and quadrupole couplings", "method": {"name": "r²SCAN", "program": "dft", "known_error": "In our tests on 74 crystals, 83 quadrupole couplings of various elements lay typically 10% from the measured ones, and within 25% four times in five, though small ones can be far off."}, "notes": ["The gradients are for atoms at rest. Vzz is the tensor's principal value of largest size. A coupling is the size of eQVzz/h, for the isotope's tabulated quadrupole moment Q (Stone, IAEA, INDC(NDS)-0833, 2021). A site's number counts its element's sites in the structure's order."], "caution": "Some of these results are doubtful; see the notes after them.", "values": {"sites": {"Ag": {"Vzz_1e21_V_per_m2": 21.6, "asymmetry": 0.21}, "Ge1": {"Vzz_1e21_V_per_m2": 2.15, "asymmetry": 0.17, "Vzz_axis": "towards a neighbouring Ge", "isotope": "73Ge", "quadrupole_coupling_size_MHz": 10.2, "highest_NQR_line_MHz": 1.69}, "Ge2": {"Vzz_1e21_V_per_m2": 2.49, "asymmetry": 0.12, "Vzz_axis": "at 82° to its shortest bond (to Si)", "isotope": "73Ge", "quadrupole_coupling_size_MHz": 11.8, "highest_NQR_line_MHz": 1.97}, "Ge3": {"Vzz_1e21_V_per_m2": -2.17, "asymmetry": 0.0, "Vzz_axis": "at 18° to its shortest bond (to Si)", "isotope": "73Ge", "quadrupole_coupling_size_MHz": 10.3, "highest_NQR_line_MHz": 1.71}, "Ge4": {"Vzz_1e21_V_per_m2": -1.7, "asymmetry": 0.8, "Vzz_axis": "at 24° to its shortest bond (to Si)", "isotope": "73Ge", "quadrupole_coupling_size_MHz": 8.05, "highest_NQR_line_MHz": 1.27}, "Ge5": {"Vzz_1e21_V_per_m2": -2.08, "asymmetry": 0.7, "Vzz_axis": "towards a neighbouring Si", "isotope": "73Ge", "quadrupole_coupling_size_MHz": 9.86, "highest_NQR_line_MHz": 1.58}, "Ge6": {"Vzz_1e21_V_per_m2": 2.18, "asymmetry": 0.93, "Vzz_axis": "at 82° to its shortest bond (to Si)", "isotope": "73Ge", "quadrupole_coupling_size_MHz": 10.3, "highest_NQR_line_MHz": 1.59}, "Ge7": {"Vzz_1e21_V_per_m2": 6.4, "asymmetry": 0.18, "Vzz_axis": "towards a neighbouring P", "isotope": "73Ge", "quadrupole_coupling_size_MHz": 30.3, "highest_NQR_line_MHz": 5.04}, "Ge8": {"Vzz_1e21_V_per_m2": -1.93, "asymmetry": 0.22, "Vzz_axis": "towards a neighbouring Si", "isotope": "73Ge", "quadrupole_coupling_size_MHz": 9.16, "highest_NQR_line_MHz": 1.52}, "Ge9": {"Vzz_1e21_V_per_m2": -1.9, "asymmetry": 0.49, "Vzz_axis": "towards a neighbouring Si", "isotope": "73Ge", "quadrupole_coupling_size_MHz": 9.01, "highest_NQR_line_MHz": 1.47}, "Ge10": {"Vzz_1e21_V_per_m2": -0.69, "asymmetry": 0.73, "Vzz_axis": "towards a neighbouring Si", "isotope": "73Ge", "quadrupole_coupling_size_MHz": 3.27, "highest_NQR_line_MHz": 0.52}, "Ge11": {"Vzz_1e21_V_per_m2": 2.41, "asymmetry": 0.14, "Vzz_axis": "towards a neighbouring Ge", "isotope": "73Ge", "quadrupole_coupling_size_MHz": 11.4, "highest_NQR_line_MHz": 1.9}, "Ge12": {"Vzz_1e21_V_per_m2": 2.24, "asymmetry": 0.06, "Vzz_axis": "towards a neighbouring Ge", "isotope": "73Ge", "quadrupole_coupling_size_MHz": 10.6, "highest_NQR_line_MHz": 1.77}, "Ge13": {"Vzz_1e21_V_per_m2": 2.33, "asymmetry": 0.11, "Vzz_axis": "towards a neighbouring Ge", "isotope": "73Ge", "quadrupole_coupling_size_MHz": 11.0, "highest_NQR_line_MHz": 1.84}, "Si1": {"Vzz_1e21_V_per_m2": 0.67, "asymmetry": 0.34}, "Si2": {"Vzz_1e21_V_per_m2": -0.9, "asymmetry": 0.02}, "Si3": {"Vzz_1e21_V_per_m2": -0.85, "asymmetry": 0.11}, "Si4": {"Vzz_1e21_V_per_m2": 0.77, "asymmetry": 0.93}, "Si5": {"Vzz_1e21_V_per_m2": -0.84, "asymmetry": 0.76}, "Si6": {"Vzz_1e21_V_per_m2": 0.19, "asymmetry": 0.41}, "Si7": {"Vzz_1e21_V_per_m2": 0.76, "asymmetry": 0.55}, "Si8": {"Vzz_1e21_V_per_m2": -1.99, "asymmetry": 0.87}, "Si9": {"Vzz_1e21_V_per_m2": 0.97, "asymmetry": 0.28}, "Si10": {"Vzz_1e21_V_per_m2": 3.16, "asymmetry": 0.57}, "Si11": {"Vzz_1e21_V_per_m2": 0.83, "asymmetry": 0.68}, "Si12": {"Vzz_1e21_V_per_m2": 0.69, "asymmetry": 0.93}, "Si13": {"Vzz_1e21_V_per_m2": 1.4, "asymmetry": 0.83}, "Si14": {"Vzz_1e21_V_per_m2": 0.9, "asymmetry": 0.52}, "Si15": {"Vzz_1e21_V_per_m2": -0.82, "asymmetry": 0.16}, "Si16": {"Vzz_1e21_V_per_m2": -0.71, "asymmetry": 0.2}, "Si17": {"Vzz_1e21_V_per_m2": 0.56, "asymmetry": 0.76}, "P": {"Vzz_1e21_V_per_m2": 4.72, "asymmetry": 0.31}}}, "structure": {"cell": {"a": 5.601, "b": 3.924, "c": 30.882, "beta": 90.69}, "sites": [["Ag", "1a", -0.018, 0, -0.0035], ["Ge", "1a", 0.016, 0, 0.6246], ["Ge", "1a", 0.0313, 0, 0.8783], ["Ge", "1a", -0.005, 0, 0.1207], ["Ge", "1a", 0.254, 0, 0.436], ["Ge", "1a", 0.2713, 0, 0.69], ["Ge", "1b", 0.4873, 0.5, 0.1857], ["Ge", "1b", 0.5244, 0.5, 0.939], ["Ge", "1b", 0.515, 0.5, 0.4359], ["Ge", "1b", 0.5305, 0.5, 0.6892], ["Ge", "1b", 0.7367, 0.5, 0.1213], ["Ge", "1b", 0.7524, 0.5, 0.2496], ["Ge", "1b", 0.7692, 0.5, 0.5013], ["Ge", "1b", 0.7857, 0.5, 0.7545], ["Si", "1a", 0.0013, 0, 0.372], ["Si", "1a", 0.0189, 0, 0.5007], ["Si", "1a", 0.0347, 0, 0.7544], ["Si", "1a", 0.0027, 0, 0.2487], ["Si", "1a", 0.2394, 0, 0.1859], ["Si", "1a", 0.2549, 0, 0.311], ["Si", "1a", 0.2723, 0, 0.5623], ["Si", "1a", 0.2845, 0, 0.942], ["Si", "1a", 0.2894, 0, 0.8158], ["Si", "1a", 0.2522, 0, 0.0588], ["Si", "1b", 0.513, 0.5, 0.5634], ["Si", "1b", 0.4977, 0.5, 0.3119], ["Si", "1b", 0.4798, 0.5, 0.0583], ["Si", "1b", 0.5295, 0.5, 0.8168], ["Si", "1b", 0.7668, 0.5, 0.6249], ["Si", "1b", 0.7849, 0.5, 0.878], ["Si", "1b", 0.7594, 0.5, 0.3724], ["P", "1b", 0.7342, 0.5, 0.0044]], "relaxed_in": "r²SCAN", "starting_structure": "a calculated one from the Open Quantum Materials Database"}, "ground_state": {"method": "r²SCAN", "program": "dft", "energy_above_hull_meV_per_atom": 62, "magnetic_order": "none"}, "notes_on_the_results": {"notes": ["By Löwdin's projections, Ge11's p orbital along the axis of Vzz holds 0.91 electrons, and the two across it 0.93 each on average; Ge2's p orbital along the axis of Vzz holds 0.92 electrons, and the two across it 0.94 each on average; Ge7's p orbital along the axis of Vzz holds 0.82 electrons, and the two across it 0.95 each on average. These counts move charge from anions to cations, so they compare only between sites with like neighbours, and to about 0.03 electron. In our tests an imbalance of under 0.2 electron followed the gradient poorly.", "At Ag, Si1, Si2, Si3, Si4, Si5, Si6, Si7, Si8, Si9, Si10, Si11, Si12, Si13, Si14, Si15, Si16, Si17 and P, a coarser mesh of k-points may change the gradient by up to a quarter, or by 0.04 × 10²¹ V/m² where it is small.", "Where the asymmetry is near 1, Vzz's sign and axis say little."]}, "run_times": {"this_property": ["r²SCAN single point with electric field gradients, 2 runs (32 atoms): 35 s (80 k-points) and 56 s (160 k-points) on 16 vCPUs (AMD EPYC).", "r²SCAN single point (32 atoms, 140 k-points): 72 s on 16 vCPUs (AMD EPYC).", "Together these used 43 vCPU-minutes."]}}